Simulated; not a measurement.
{"formula": "La2Ni3AuGa4", "space_group": "P-4m2", "property": "plasma frequency and Fermi velocity", "method": {"name": "r²SCAN", "program": "The DFT code and BoltzTraP2 26.3.1", "known_error": "In our tests on 28 metals, its plasma frequencies missed the measured ones by 13% in the median and were mostly too high, most of all in the magnets Fe and FeSn, at 1.7 and 2.6 times the measured."}, "notes": ["BoltzTraP2 interpolated the bands from 720 irreducible k-points. The sums over the Fermi surface are at 300 K, without spin–orbit coupling. The plasma frequency is Drude's, unscreened. All electrons are taken to have one mean free path λ, which isn't calculated. Correlations that make electrons heavier are left out."], "structure": {"cell": {"a": 4.259, "c": 10.036}, "sites": [["La", "2g", 0, 0.5, 0.2572], ["Ni", "1a", 0, 0, 0], ["Ni", "2g", 0, 0.5, 0.6228], ["Au", "1b", 0.5, 0.5, 0], ["Ga", "1c", 0.5, 0.5, 0.5], ["Ga", "1d", 0, 0, 0.5], ["Ga", "2g", 0, 0.5, 0.8617]], "relaxed_in": "r²SCAN", "starting_structure": "a calculated one from the Alexandria database"}, "values": {"plasma_frequency_eV": 4.26, "rms_fermi_velocity_1e5_m_per_s": 4.17, "resistivity_times_mean_free_path_1e-16_ohm_m2": 11.8, "lowest_plasma_frequency_eV": 3.17, "highest_plasma_frequency_eV": 4.72, "resistivity_times_mean_free_path_along_best_axis_1e-16_ohm_m2": 9.6, "resistivity_times_mean_free_path_along_worst_axis_1e-16_ohm_m2": 22.0}, "ground_state": {"method": "r²SCAN", "program": "dft", "energy_above_hull_meV_per_atom": 59, "magnetic_order": "none"}, "notes_on_the_results": {"notes": ["The plasma frequency is 4.72 eV in the ab plane and 3.17 along c, with a root mean square of 4.26. On their own k-mesh, these sums have 0.73 states per eV and atom at the Fermi level.", "The resistivity times λ is 9.60 × 10⁻¹⁶ Ω m² in the ab plane and 22.0 along c, with a harmonic mean of 11.8."]}, "run_times": {"this_property": ["r²SCAN single point with band energies (10 atoms, 256 k-points, bands at 50 k-points): 27 s on 4 vCPUs (AMD EPYC).", "r²SCAN single point with band energies, 6 runs (10 atoms, 256 k-points): from 16 s (bands at 126 k-points) to 37 s (bands at 720 k-points) on 16 vCPUs (AMD EPYC), summing to 2.7 min.", "BoltzTraP2, band interpolation and Boltzmann transport, 4 runs (10 atoms, 10 bands): from 5 s (50 irreducible k-points) to 11 s (720 irreducible k-points) on 4 vCPUs (AMD EPYC), summing to 27 s.", "Together these used 47 vCPU-minutes."]}}